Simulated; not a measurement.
{"formula": "CsNpVBr6", "space_group": "P312", "property": "band gap", "method": {"name": "HSE06, without phonons or spin–orbit coupling", "program": "dft", "known_error": "We have no test on such magnets, and in our tests on four magnetic dioxides of actinides HSE06 missed the measured gap by 0.3 eV on average."}, "notes": ["Whether the gap is direct is judged in the zone of the magnetic cell, which is twice as large as the crystal's primitive cell and folds its bands.", "Excitations within a partly filled d shell can absorb light far below this gap.", "Spin–orbit coupling, which is left out, splits a partly filled f shell, and may change this gap markedly.", "The remaining notes are on the crystal's structure and ground state.", "A partly filled 5f shell has several states in r²SCAN, and a calculation can end in one that is up to 0.1 eV per atom above the lowest, with another gap and another ranking of the magnetic orders.", "The ground state's moments on neptunium are the spins alone, without the orbital moments that spin–orbit coupling brings. The real moments on neptunium, and their order, may be quite different, or they may vanish.", "r²SCAN puts the filled 5f levels of neptunium too high and the empty ones too low, so the real gap may be much wider than r²SCAN's, as it was by 1.5 to 2 eV in our tests of three dioxides.", "r²SCAN+U+rVV10 can choose the wrong magnetic order, or give one to a crystal that really has none."], "caution": "Some of these results are doubtful; see the notes after them.", "values": {"band_gap_eV": 3.75, "gap_type": "indirect", "least_direct_gap_eV": 3.79, "band_gap_with_spin_orbit_eV": null, "sizes_of_the_largest_moments_within_atomic_spheres_μB": {"Np": 3.77, "V": 2.59}}, "structure": {"cell": {"a": 7.095, "c": 8.128}, "sites": [["Cs", "1a", 0, 0, 0], ["Np", "1d", "1/3", "2/3", 0.5], ["V", "1f", "2/3", "1/3", 0.5], ["Br", "6l", 0.3722, 0.0251, 0.3049]], "relaxed_in": "r²SCAN+U+rVV10 (U = 1 eV on V)", "starting_structure": "a calculated one from the Alexandria database"}, "ground_state": {"method": "r²SCAN+U+rVV10", "program": "dft", "energy_above_hull_meV_per_atom": 88, "band_gap_eV": 1.91, "band_gap_with_spin_orbit_eV": 1.75, "magnetic_order": "antiferromagnetic"}, "notes_on_the_results": {"notes": ["HSE06's state is the lower of two that were found with the d or f orbitals filled differently, by 6 meV per atom.", "HSE06 with spin–orbit coupling isn't set up here for magnets. The change that the coupling makes in r²SCAN+U+rVV10 would leave a gap of 3.59 eV, but what it does to this partly filled shell there needn't hold in HSE06.", "The remaining notes are on the crystal's structure and ground state.", "In its magnetic order, a distortion strains the crystal by up to 1.3% and shifts atoms by up to 0.07 Å, which is averaged out in the structure that is given."]}, "run_times": {"this_property": ["HSE06 single point with band energies, 2 runs (18 atoms, 12 k-points, bands at 3 k-points, spin-polarised): 4.5 to 7.5 min each on 32 vCPUs (Intel Xeon).", "PBEsol+U single point, 3 runs (18 atoms, 4 k-points, spin-polarised): 24 s to 2.0 min each on 4 vCPUs (Intel Xeon), summing to 3.1 min.", "PBEsol+U search for the lowest filling of the orbitals (18 atoms, 4 k-points, spin-polarised, light settings): 66 s on 4 vCPUs (Intel Xeon).", "Together these used 6.7 vCPU-hours."]}}